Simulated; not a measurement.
{"series": "A dangling bond takes a halogen from a molecule (the surface: Si(100)-(2×1), with one Cl on each dimer atom; the site: 1; the atom's end groups: none; the atom's bonds to the solid: 3)", "what_changes": "the etchant", "about": "These values are gathered from the members' own records, and the series may have further members that aren't given here. A pair of members is compared in the methods that have both. The methods disagree on it if two put it in opposite orders, each by more than any stated margin, and it's otherwise too close to tell if one is within that margin. Signs are counted likewise. A percentage is null where the mean size is within the margin. Agreement between methods doesn't show that they're right.", "quantities": [{"quantity": "the barrier from the lowest earlier minimum on the surface to the saddle, in eV", "methods_and_checks": ["Plane-wave PAW DFT on slabs in the DFT code, with no zero-point terms. A learned potential proposed the structures, r²SCAN+rVV10 converged them, and any other method is a single point on those. For five abstractions of H from silanes and germane by H or Br atoms in the gas, whose measured activation energies are 0.03 to 0.22 eV, r²SCAN+rVV10 and HSE06-D3(BJ) gave no barrier, and CCSD(T) on r²SCAN+rVV10's paths was 67% too low, so all missed our mark. RPBE has no dispersion term, so can put a state that dispersion binds, as it does a large adsorbed molecule, far too high. The methods' agreement is therefore also counted without it. A value “on a cluster” is a hybrid's on the slab, corrected to the named method on a cluster that is cut from it, and so isn't independent of that hybrid's."], "members": [{"member": "BCl₃", "note": "Its own record lists a doubt.", "r²SCAN+rVV10": 1.0, "CCSD(T) on a cluster": 1.24, "HSE06-D3(BJ)": 1.15, "rev-vdW-DF2": 1.01, "RPBE": 1.19, "ωB97M-V on a cluster": 1.28}, {"member": "Br₂", "note": "A path with no barrier was found."}, {"member": "CH₃Cl", "note": "Its own record lists a doubt.", "r²SCAN+rVV10": 0.21, "CCSD(T) on a cluster": 0.51, "HSE06-D3(BJ)": 0.39, "rev-vdW-DF2": 0.21, "RPBE": 0.34, "ωB97M-V on a cluster": 0.54}, {"member": "C₂F₆", "note": "Its own record lists a doubt.", "r²SCAN+rVV10": 0.99, "HSE06-D3(BJ)": 1.28, "rev-vdW-DF2": 0.81, "RPBE": 0.93, "ωB97M-V on a cluster": 1.38}, {"member": "F₂", "note": "A path with no barrier was found."}, {"member": "HBr", "note": "Its own record lists a doubt.", "r²SCAN+rVV10": 0.56, "CCSD(T) on a cluster": 0.78, "HSE06-D3(BJ)": 0.68, "rev-vdW-DF2": 0.65, "RPBE": 0.77, "ωB97M-V on a cluster": 0.81}, {"member": "IF₅", "note": "Its own record lists a doubt.", "r²SCAN+rVV10": 0.09, "CCSD(T) on a cluster": 0.54, "HSE06-D3(BJ)": 0.18, "rev-vdW-DF2": -0.11, "RPBE": -0.02, "ωB97M-V on a cluster": 0.36}, {"member": "SF₄", "note": "Its own record lists a doubt.", "r²SCAN+rVV10": 0.28, "HSE06-D3(BJ)": 0.21, "rev-vdW-DF2": 0.14, "RPBE": -0.15}], "agreement": {"margin": 0.03, "all methods but CCSD(T) on a cluster and RPBE and ωB97M-V on a cluster": {"on_each_member's_sign": {"agree": 5, "disagree": 1}, "on_each_pair's_order": {"agree": 12, "disagree": 2, "too_close_to_tell": 1}}, "all methods": {"on_each_member's_sign": {"agree": 4, "disagree": 2}, "on_each_pair's_order": {"agree": 11, "disagree": 3, "too_close_to_tell": 1}}, "HSE06-D3(BJ) against r²SCAN+rVV10": {"on_each_member's_sign": {"agree": 6, "disagree": 0}, "on_each_pair's_order": {"agree": 12, "disagree": 1, "too_close_to_tell": 2}, "mean_difference": 0.127, "mean_absolute_difference_as_percent_of_the_mean_size": 28.8, "mean_absolute_difference_in_changes_between_members_as_percent_of_their_mean_size": 29.3}, "rev-vdW-DF2 against r²SCAN+rVV10": {"on_each_member's_sign": {"agree": 5, "disagree": 1}, "on_each_pair's_order": {"agree": 13, "disagree": 1, "too_close_to_tell": 1}, "mean_difference": -0.07, "mean_absolute_difference_as_percent_of_the_mean_size": 19.8, "mean_absolute_difference_in_changes_between_members_as_percent_of_their_mean_size": 30.1}, "RPBE against r²SCAN+rVV10": {"on_each_member's_sign": {"agree": 4, "disagree": 1, "too_close_to_tell": 1}, "on_each_pair's_order": {"agree": 12, "disagree": 2, "too_close_to_tell": 1}, "mean_difference": -0.0117, "mean_absolute_difference_as_percent_of_the_mean_size": 36.1, "mean_absolute_difference_in_changes_between_members_as_percent_of_their_mean_size": 59.8}, "ωB97M-V on a cluster against r²SCAN+rVV10": {"on_each_member's_sign": {"agree": 5, "disagree": 0}, "on_each_pair's_order": {"agree": 9, "disagree": 0, "too_close_to_tell": 1}, "mean_difference": 0.304, "mean_absolute_difference_as_percent_of_the_mean_size": 53.3, "mean_absolute_difference_in_changes_between_members_as_percent_of_their_mean_size": 13.1}, "CCSD(T) on a cluster against r²SCAN+rVV10": {"on_each_member's_sign": {"agree": 4, "disagree": 0}, "on_each_pair's_order": {"agree": 5, "disagree": 0, "too_close_to_tell": 1}, "mean_difference": 0.302, "mean_absolute_difference_as_percent_of_the_mean_size": 65.1, "mean_absolute_difference_in_changes_between_members_as_percent_of_their_mean_size": 24.4}}}, {"quantity": "the largest rise on the whole way from the reactants to the products, any desorption included, in eV", "methods_and_checks": ["Plane-wave PAW DFT on slabs in the DFT code, with no zero-point terms. A learned potential proposed the structures, r²SCAN+rVV10 converged them, and any other method is a single point on those. For five abstractions of H from silanes and germane by H or Br atoms in the gas, whose measured activation energies are 0.03 to 0.22 eV, r²SCAN+rVV10 and HSE06-D3(BJ) gave no barrier, and CCSD(T) on r²SCAN+rVV10's paths was 67% too low, so all missed our mark. RPBE has no dispersion term, so can put a state that dispersion binds, as it does a large adsorbed molecule, far too high. The methods' agreement is therefore also counted without it. A value “on a cluster” is a hybrid's on the slab, corrected to the named method on a cluster that is cut from it, and so isn't independent of that hybrid's."], "members": [{"member": "BCl₃", "note": "Its own record lists a doubt.", "r²SCAN+rVV10": 1.15, "CCSD(T) on a cluster": 1.24, "HSE06-D3(BJ)": 1.29, "rev-vdW-DF2": 1.23, "RPBE": 1.32, "ωB97M-V on a cluster": 1.28}, {"member": "Br₂", "note": "No saddle was found. Its own record lists a doubt.", "r²SCAN+rVV10": 0.35, "CCSD(T) on a cluster": 0.14, "HSE06-D3(BJ)": 0.32, "rev-vdW-DF2": 0.42, "RPBE": 0.11, "ωB97M-V on a cluster": 0.17}, {"member": "CH₃Cl", "note": "Its own record lists a doubt.", "r²SCAN+rVV10": 0.21, "CCSD(T) on a cluster": 0.51, "HSE06-D3(BJ)": 0.39, "rev-vdW-DF2": 0.21, "RPBE": 0.43, "ωB97M-V on a cluster": 0.54}, {"member": "C₂F₆", "note": "Its own record lists a doubt.", "r²SCAN+rVV10": 0.99, "HSE06-D3(BJ)": 1.28, "rev-vdW-DF2": 0.81, "RPBE": 1.14, "ωB97M-V on a cluster": 1.38}, {"member": "F₂", "note": "Other bonds changed too, so its value isn't this step's."}, {"member": "HBr", "note": "Its own record lists a doubt.", "r²SCAN+rVV10": 0.56, "CCSD(T) on a cluster": 0.78, "HSE06-D3(BJ)": 0.68, "rev-vdW-DF2": 0.72, "RPBE": 0.83, "ωB97M-V on a cluster": 0.81}, {"member": "IF₅", "note": "Its own record lists a doubt.", "r²SCAN+rVV10": 0.36, "CCSD(T) on a cluster": 0.54, "HSE06-D3(BJ)": 0.35, "rev-vdW-DF2": 0.32, "RPBE": 0.21, "ωB97M-V on a cluster": 0.36}, {"member": "SF₄", "note": "Its own record lists a doubt.", "r²SCAN+rVV10": 0.28, "HSE06-D3(BJ)": 0.21, "rev-vdW-DF2": 0.2, "RPBE": 0.57}], "agreement": {"margin": 0.03, "all methods but CCSD(T) on a cluster and RPBE and ωB97M-V on a cluster": {"on_each_member's_sign": {"agree": 7, "disagree": 0}, "on_each_pair's_order": {"agree": 16, "disagree": 3, "too_close_to_tell": 2}}, "all methods": {"on_each_member's_sign": {"agree": 7, "disagree": 0}, "on_each_pair's_order": {"agree": 14, "disagree": 7}}, "HSE06-D3(BJ) against r²SCAN+rVV10": {"on_each_member's_sign": {"agree": 7, "disagree": 0}, "on_each_pair's_order": {"agree": 16, "disagree": 3, "too_close_to_tell": 2}, "mean_difference": 0.0886, "mean_absolute_difference_as_percent_of_the_mean_size": 21.5, "mean_absolute_difference_in_changes_between_members_as_percent_of_their_mean_size": 37.1}, "rev-vdW-DF2 against r²SCAN+rVV10": {"on_each_member's_sign": {"agree": 7, "disagree": 0}, "on_each_pair's_order": {"agree": 19, "disagree": 0, "too_close_to_tell": 2}, "mean_difference": 0.00143, "mean_absolute_difference_as_percent_of_the_mean_size": 15.6, "mean_absolute_difference_in_changes_between_members_as_percent_of_their_mean_size": 32.6}, "RPBE against r²SCAN+rVV10": {"on_each_member's_sign": {"agree": 7, "disagree": 0}, "on_each_pair's_order": {"agree": 16, "disagree": 4, "too_close_to_tell": 1}, "mean_difference": 0.101, "mean_absolute_difference_as_percent_of_the_mean_size": 38.2, "mean_absolute_difference_in_changes_between_members_as_percent_of_their_mean_size": 56.2}, "ωB97M-V on a cluster against r²SCAN+rVV10": {"on_each_member's_sign": {"agree": 6, "disagree": 0}, "on_each_pair's_order": {"agree": 11, "disagree": 3, "too_close_to_tell": 1}, "mean_difference": 0.153, "mean_absolute_difference_as_percent_of_the_mean_size": 35.4, "mean_absolute_difference_in_changes_between_members_as_percent_of_their_mean_size": 58.1}, "CCSD(T) on a cluster against r²SCAN+rVV10": {"on_each_member's_sign": {"agree": 5, "disagree": 0}, "on_each_pair's_order": {"agree": 7, "disagree": 1, "too_close_to_tell": 2}, "mean_difference": 0.116, "mean_absolute_difference_as_percent_of_the_mean_size": 38.0, "mean_absolute_difference_in_changes_between_members_as_percent_of_their_mean_size": 55.0}}}, {"quantity": "the saddle's energy from the gas, in eV", "methods_and_checks": ["Plane-wave PAW DFT on slabs in the DFT code, with no zero-point terms. A learned potential proposed the structures, r²SCAN+rVV10 converged them, and any other method is a single point on those. For five abstractions of H from silanes and germane by H or Br atoms in the gas, whose measured activation energies are 0.03 to 0.22 eV, r²SCAN+rVV10 and HSE06-D3(BJ) gave no barrier, and CCSD(T) on r²SCAN+rVV10's paths was 67% too low, so all missed our mark. RPBE has no dispersion term, so can put a state that dispersion binds, as it does a large adsorbed molecule, far too high. The methods' agreement is therefore also counted without it. A value “on a cluster” is a hybrid's on the slab, corrected to the named method on a cluster that is cut from it, and so isn't independent of that hybrid's."], "members": [{"member": "BCl₃", "note": "Its own record lists a doubt.", "r²SCAN+rVV10": 0.7, "CCSD(T) on a cluster": 0.91, "HSE06-D3(BJ)": 0.77, "rev-vdW-DF2": 0.71, "RPBE": 1.32, "ωB97M-V on a cluster": 0.93}, {"member": "Br₂", "note": "A path with no barrier was found."}, {"member": "CH₃Cl", "note": "Its own record lists a doubt.", "r²SCAN+rVV10": -0.06, "CCSD(T) on a cluster": 0.24, "HSE06-D3(BJ)": 0.08, "rev-vdW-DF2": -0.07, "RPBE": 0.43, "ωB97M-V on a cluster": 0.25}, {"member": "C₂F₆", "note": "Its own record lists a doubt.", "r²SCAN+rVV10": 0.75, "HSE06-D3(BJ)": 1.09, "rev-vdW-DF2": 0.62, "RPBE": 1.14, "ωB97M-V on a cluster": 1.2}, {"member": "F₂", "note": "A path with no barrier was found."}, {"member": "HBr", "note": "Its own record lists a doubt.", "r²SCAN+rVV10": 0.31, "CCSD(T) on a cluster": 0.53, "HSE06-D3(BJ)": 0.36, "rev-vdW-DF2": 0.38, "RPBE": 0.83, "ωB97M-V on a cluster": 0.52}, {"member": "IF₅", "note": "Its own record lists a doubt.", "r²SCAN+rVV10": -0.18, "CCSD(T) on a cluster": 0.28, "HSE06-D3(BJ)": -0.11, "rev-vdW-DF2": -0.34, "RPBE": 0.19, "ωB97M-V on a cluster": 0.09}, {"member": "SF₄", "note": "Its own record lists a doubt.", "r²SCAN+rVV10": -0.15, "HSE06-D3(BJ)": 0.0, "rev-vdW-DF2": -0.18, "RPBE": 0.42}], "agreement": {"margin": 0.03, "all methods but CCSD(T) on a cluster and RPBE and ωB97M-V on a cluster": {"on_each_member's_sign": {"agree": 4, "disagree": 1, "too_close_to_tell": 1}, "on_each_pair's_order": {"agree": 13, "disagree": 1, "too_close_to_tell": 1}}, "all methods": {"on_each_member's_sign": {"agree": 3, "disagree": 3}, "on_each_pair's_order": {"agree": 11, "disagree": 2, "too_close_to_tell": 2}}, "HSE06-D3(BJ) against r²SCAN+rVV10": {"on_each_member's_sign": {"agree": 4, "disagree": 1, "too_close_to_tell": 1}, "on_each_pair's_order": {"agree": 14, "disagree": 0, "too_close_to_tell": 1}, "mean_difference": 0.137, "mean_absolute_difference_as_percent_of_the_mean_size": 38.1, "mean_absolute_difference_in_changes_between_members_as_percent_of_their_mean_size": 23.2}, "rev-vdW-DF2 against r²SCAN+rVV10": {"on_each_member's_sign": {"agree": 6, "disagree": 0}, "on_each_pair's_order": {"agree": 13, "disagree": 1, "too_close_to_tell": 1}, "mean_difference": -0.0417, "mean_absolute_difference_as_percent_of_the_mean_size": 19.1, "mean_absolute_difference_in_changes_between_members_as_percent_of_their_mean_size": 21.0}, "RPBE against r²SCAN+rVV10": {"on_each_member's_sign": {"agree": 3, "disagree": 3}, "on_each_pair's_order": {"agree": 12, "disagree": 1, "too_close_to_tell": 2}, "mean_difference": 0.493, "mean_absolute_difference_as_percent_of_the_mean_size": 137.7, "mean_absolute_difference_in_changes_between_members_as_percent_of_their_mean_size": 24.0}, "ωB97M-V on a cluster against r²SCAN+rVV10": {"on_each_member's_sign": {"agree": 3, "disagree": 2}, "on_each_pair's_order": {"agree": 10, "disagree": 0}, "mean_difference": 0.294, "mean_absolute_difference_as_percent_of_the_mean_size": 73.5, "mean_absolute_difference_in_changes_between_members_as_percent_of_their_mean_size": 21.4}, "CCSD(T) on a cluster against r²SCAN+rVV10": {"on_each_member's_sign": {"agree": 2, "disagree": 2}, "on_each_pair's_order": {"agree": 5, "disagree": 1}, "mean_difference": 0.298, "mean_absolute_difference_as_percent_of_the_mean_size": 95.2, "mean_absolute_difference_in_changes_between_members_as_percent_of_their_mean_size": 27.6}}}, {"quantity": "the adsorption energy, in eV", "methods_and_checks": ["Plane-wave PAW DFT on slabs in the DFT code, with no zero-point terms. A learned potential proposed the structures, r²SCAN+rVV10 converged them, and any other method is a single point on those. For five abstractions of H from silanes and germane by H or Br atoms in the gas, whose measured activation energies are 0.03 to 0.22 eV, r²SCAN+rVV10 and HSE06-D3(BJ) gave no barrier, and CCSD(T) on r²SCAN+rVV10's paths was 67% too low, so all missed our mark. RPBE has no dispersion term, so can put a state that dispersion binds, as it does a large adsorbed molecule, far too high. The methods' agreement is therefore also counted without it. A value “on a cluster” is a hybrid's on the slab, corrected to the named method on a cluster that is cut from it, and so isn't independent of that hybrid's."], "members": [{"member": "BCl₃", "note": "Its own record lists a doubt.", "r²SCAN+rVV10": -0.3, "CCSD(T) on a cluster": -0.33, "HSE06-D3(BJ)": -0.39, "rev-vdW-DF2": -0.31, "RPBE": 0.14, "ωB97M-V on a cluster": -0.35}, {"member": "CH₃Cl", "note": "Its own record lists a doubt.", "r²SCAN+rVV10": -0.27, "CCSD(T) on a cluster": -0.27, "HSE06-D3(BJ)": -0.31, "rev-vdW-DF2": -0.28, "RPBE": 0.09, "ωB97M-V on a cluster": -0.29}, {"member": "C₂F₆", "note": "Its own record lists a doubt.", "r²SCAN+rVV10": -0.25, "CCSD(T) on a cluster": -0.17, "HSE06-D3(BJ)": -0.19, "rev-vdW-DF2": -0.2, "RPBE": 0.21, "ωB97M-V on a cluster": -0.18}, {"member": "HBr", "note": "Its own record lists a doubt.", "r²SCAN+rVV10": -0.25, "CCSD(T) on a cluster": -0.26, "HSE06-D3(BJ)": -0.32, "rev-vdW-DF2": -0.28, "RPBE": 0.06, "ωB97M-V on a cluster": -0.29}, {"member": "IF₅", "note": "Its own record lists a doubt.", "r²SCAN+rVV10": -0.28, "CCSD(T) on a cluster": -0.26, "HSE06-D3(BJ)": -0.3, "rev-vdW-DF2": -0.23, "RPBE": 0.21, "ωB97M-V on a cluster": -0.27}, {"member": "SF₄", "note": "Its own record lists a doubt. The gas is whole there, but already has a chemical bond to the surface.", "r²SCAN+rVV10": -0.43, "CCSD(T) on a cluster": 0.0, "HSE06-D3(BJ)": -0.2, "rev-vdW-DF2": -0.32, "RPBE": 0.57, "ωB97M-V on a cluster": -0.07}], "agreement": {"margin": 0.03, "all methods but CCSD(T) on a cluster and RPBE and ωB97M-V on a cluster": {"on_each_member's_sign": {"agree": 6, "disagree": 0}, "on_each_pair's_order": {"agree": 1, "disagree": 4, "too_close_to_tell": 10}}, "all methods": {"on_each_member's_sign": {"agree": 0, "disagree": 6}, "on_each_pair's_order": {"agree": 1, "disagree": 7, "too_close_to_tell": 7}}, "HSE06-D3(BJ) against r²SCAN+rVV10": {"on_each_member's_sign": {"agree": 6, "disagree": 0}, "on_each_pair's_order": {"agree": 2, "disagree": 4, "too_close_to_tell": 9}, "mean_difference": 0.0117, "mean_absolute_difference_as_percent_of_the_mean_size": 28.7, "mean_absolute_difference_in_changes_between_members_as_percent_of_their_mean_size": 189.6}, "rev-vdW-DF2 against r²SCAN+rVV10": {"on_each_member's_sign": {"agree": 6, "disagree": 0}, "on_each_pair's_order": {"agree": 5, "disagree": 0, "too_close_to_tell": 10}, "mean_difference": 0.0267, "mean_absolute_difference_as_percent_of_the_mean_size": 14.6, "mean_absolute_difference_in_changes_between_members_as_percent_of_their_mean_size": 88.7}, "CCSD(T) on a cluster against r²SCAN+rVV10": {"on_each_member's_sign": {"agree": 5, "disagree": 0, "too_close_to_tell": 1}, "on_each_pair's_order": {"agree": 2, "disagree": 5, "too_close_to_tell": 8}, "mean_difference": 0.0817, "mean_absolute_difference_as_percent_of_the_mean_size": 32.0, "mean_absolute_difference_in_changes_between_members_as_percent_of_their_mean_size": 244.3}, "RPBE against r²SCAN+rVV10": {"on_each_member's_sign": {"agree": 0, "disagree": 6}, "on_each_pair's_order": {"agree": 1, "disagree": 6, "too_close_to_tell": 8}, "mean_difference": 0.51, "mean_absolute_difference_as_percent_of_the_mean_size": 171.9, "mean_absolute_difference_in_changes_between_members_as_percent_of_their_mean_size": 364.2}, "ωB97M-V on a cluster against r²SCAN+rVV10": {"on_each_member's_sign": {"agree": 6, "disagree": 0}, "on_each_pair's_order": {"agree": 2, "disagree": 5, "too_close_to_tell": 8}, "mean_difference": 0.055, "mean_absolute_difference_as_percent_of_the_mean_size": 30.9, "mean_absolute_difference_in_changes_between_members_as_percent_of_their_mean_size": 227.4}}}, {"quantity": "the reaction energy, in eV", "methods_and_checks": ["Plane-wave PAW DFT on slabs in the DFT code, with no zero-point terms. A learned potential proposed the structures, r²SCAN+rVV10 converged them, and any other method is a single point on those. For five abstractions of H from silanes and germane by H or Br atoms in the gas, whose measured activation energies are 0.03 to 0.22 eV, r²SCAN+rVV10 and HSE06-D3(BJ) gave no barrier, and CCSD(T) on r²SCAN+rVV10's paths was 67% too low, so all missed our mark. RPBE has no dispersion term, so can put a state that dispersion binds, as it does a large adsorbed molecule, far too high. The methods' agreement is therefore also counted without it. A value “on a cluster” is a hybrid's on the slab, corrected to the named method on a cluster that is cut from it, and so isn't independent of that hybrid's."], "members": [{"member": "BCl₃", "note": "Its own record lists a doubt.", "r²SCAN+rVV10": 0.85, "CCSD(T) on a cluster": 0.91, "HSE06-D3(BJ)": 0.91, "rev-vdW-DF2": 0.92, "RPBE": 1.09, "ωB97M-V on a cluster": 0.94}, {"member": "Br₂", "note": "Its own record lists a doubt.", "r²SCAN+rVV10": -1.38, "CCSD(T) on a cluster": -1.57, "HSE06-D3(BJ)": -1.44, "rev-vdW-DF2": -1.19, "RPBE": -0.93, "ωB97M-V on a cluster": -1.64}, {"member": "CH₃Cl", "note": "Its own record lists a doubt.", "r²SCAN+rVV10": -0.56, "CCSD(T) on a cluster": -0.49, "HSE06-D3(BJ)": -0.42, "rev-vdW-DF2": -0.32, "RPBE": -0.13, "ωB97M-V on a cluster": -0.51}, {"member": "C₂F₆", "note": "Its own record lists a doubt.", "r²SCAN+rVV10": -0.43, "CCSD(T) on a cluster": -0.34, "HSE06-D3(BJ)": -0.3, "rev-vdW-DF2": -0.37, "RPBE": -0.41, "ωB97M-V on a cluster": -0.36}, {"member": "F₂", "note": "Its own record lists a doubt.", "r²SCAN+rVV10": -4.09, "CCSD(T) on a cluster": -4.22, "HSE06-D3(BJ)": -4.09, "rev-vdW-DF2": -3.6, "RPBE": -3.56, "ωB97M-V on a cluster": -4.27}, {"member": "HBr", "note": "Its own record lists a doubt.", "r²SCAN+rVV10": 0.31, "CCSD(T) on a cluster": 0.26, "HSE06-D3(BJ)": 0.21, "rev-vdW-DF2": 0.44, "RPBE": 0.72, "ωB97M-V on a cluster": 0.2}, {"member": "IF₅", "note": "Its own record lists a doubt.", "r²SCAN+rVV10": -1.72, "CCSD(T) on a cluster": -1.63, "HSE06-D3(BJ)": -1.72, "rev-vdW-DF2": -1.91, "RPBE": -1.94, "ωB97M-V on a cluster": -1.81}, {"member": "SF₄", "note": "Its own record lists a doubt.", "r²SCAN+rVV10": -1.64, "CCSD(T) on a cluster": -1.62, "HSE06-D3(BJ)": -1.57, "rev-vdW-DF2": -1.67, "RPBE": -1.69, "ωB97M-V on a cluster": -1.65}], "agreement": {"margin": 0.03, "all methods but CCSD(T) on a cluster and RPBE and ωB97M-V on a cluster": {"on_each_member's_sign": {"agree": 8, "disagree": 0}, "on_each_pair's_order": {"agree": 27, "disagree": 1}}, "all methods": {"on_each_member's_sign": {"agree": 8, "disagree": 0}, "on_each_pair's_order": {"agree": 25, "disagree": 1, "too_close_to_tell": 2}}, "HSE06-D3(BJ) against r²SCAN+rVV10": {"on_each_member's_sign": {"agree": 8, "disagree": 0}, "on_each_pair's_order": {"agree": 28, "disagree": 0}, "mean_difference": 0.03, "mean_absolute_difference_as_percent_of_the_mean_size": 5.1, "mean_absolute_difference_in_changes_between_members_as_percent_of_their_mean_size": 5.9}, "rev-vdW-DF2 against r²SCAN+rVV10": {"on_each_member's_sign": {"agree": 8, "disagree": 0}, "on_each_pair's_order": {"agree": 27, "disagree": 1}, "mean_difference": 0.12, "mean_absolute_difference_as_percent_of_the_mean_size": 12.8, "mean_absolute_difference_in_changes_between_members_as_percent_of_their_mean_size": 13.3}, "CCSD(T) on a cluster against r²SCAN+rVV10": {"on_each_member's_sign": {"agree": 8, "disagree": 0}, "on_each_pair's_order": {"agree": 27, "disagree": 0, "too_close_to_tell": 1}, "mean_difference": -0.005, "mean_absolute_difference_as_percent_of_the_mean_size": 6.4, "mean_absolute_difference_in_changes_between_members_as_percent_of_their_mean_size": 7.0}, "RPBE against r²SCAN+rVV10": {"on_each_member's_sign": {"agree": 8, "disagree": 0}, "on_each_pair's_order": {"agree": 27, "disagree": 1}, "mean_difference": 0.226, "mean_absolute_difference_as_percent_of_the_mean_size": 21.4, "mean_absolute_difference_in_changes_between_members_as_percent_of_their_mean_size": 18.6}, "ωB97M-V on a cluster against r²SCAN+rVV10": {"on_each_member's_sign": {"agree": 8, "disagree": 0}, "on_each_pair's_order": {"agree": 27, "disagree": 0, "too_close_to_tell": 1}, "mean_difference": -0.055, "mean_absolute_difference_as_percent_of_the_mean_size": 7.8, "mean_absolute_difference_in_changes_between_members_as_percent_of_their_mean_size": 8.7}}}]}